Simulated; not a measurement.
{"material": "amorphous SiO₂/largely crystalline HfO₂ with an oxide layer of 50% Gd and 50% Y", "family": "dipole layers between amorphous silica and largely crystalline hafnia", "design": {"dopant": "Y", "codopant": "Gd", "share": 50}, "added_cations_1e14_per_cm2": {"Gd": 3.63, "Y": 3.63}, "method": "Learned potentials made this structure. NEP89 quenched the two films, and PET-MAD relaxed them, and then, with every mass set to 25 u, melted the middle of the stack at 5000 K, held it at 3200 K for 4.5 ps, cooled it to 1400 K in 9 ps and then to 100 K, and relaxed it. r²SCAN in VASP at 420 eV (PAW, Γ point, dipole correction) then relaxed it for up to 12 steps, towards 0.12 eV/Å. Atoms tagged 0 stayed where the potentials put them, and those tagged 2 moved as one body. A threshold shift is the vacuum step of a blank, which is the same stack with a layer of HfO₂, less this stack's. The learned potential is poor for open 4f shells, so it melted Y in place of Gd, and only the DFT relaxation tells the two apart. There Gd is trivalent, with its 4f electrons held in the core, so their levels are left out of the gap. Our DFT code has no PAW file of Eu, Gd or Yb with 4f in the core, so VASP calculated these cells. The undoped ones are our DFT code's.", "check_against_measurements": "This method missed its check: for six elements, differences between mean shifts were 0.32 V off, where 0.25 was allowed and predicting no change gives 0.44. That supports a large change's direction, and not its size. The other quantities are unchecked. Measured with Gd alone, in other stacks: about −0.35 V from a cap of unknown dose, though +0.11 V without the gate's silicon overlayer (Caraveo-Frescas et al., Applied Physics Letters, 2012). Measured with Y alone, in other stacks: −0.14 V for 0.1 nm of its oxide, and −0.22 V for 0.7 nm (Zheng et al., IEEE Transactions on Electron Devices, 2022).", "limits": "There is no silicon channel, gate metal or fixed charge, and the layer was put at the interface by hand. The potentials have no explicit long-range electrostatics. PET-MAD's energies favour large dipoles more than r²SCAN's do, so it probably exaggerates differences between layers. The slab's free faces can set its gap. The melt's height is fixed by an assumed volume for each oxide, which the added thickness mostly repeats.", "note": "This is one small glass. Its step scatters from glass to glass by 0.6 to 1.2 V, depending on the layer, so only the mean of many is a prediction. A state's shares are of its weight inside VASP's PAW spheres, and another division would give other shares.", "zero_of_the_shifts": "The blank only adds HfO₂ to HfO₂, which should shift nothing, yet its vacuum step lies 0.26 ± 0.05 V from that of the stack with no layer, for an unknown cause. So the zero of these shifts is unsure by about that much, and those from the blank were mostly more negative than the measured ones.", "threshold_shift_of_all_cells_V": {"mean": -0.5, "standard_error": 0.072, "cells": 128, "mean_from_the_stack_with_no_layer": -0.236}, "r2SCAN": {"vacuum_step_hafnia_less_silica_eV": -2.321, "slab_gap_eV": 3.914, "highest_filled_state_shares": {"O": 0.98, "Si": 0.01, "Hf": 0.0, "Y": 0.0, "Gd": 0.02}, "lowest_empty_state_shares": {"O": 0.13, "Si": 0.0, "Hf": 0.86, "Y": 0.0, "Gd": 0.0}, "threshold_shift_V": 1.176, "largest_force_left_eV_per_angstrom": 0.135, "dopants": {"Gd": {"effective_coordination_number": 4.79, "oxygen_bond_angstrom": 2.267, "share_of_its_oxygens_on_Si": 0.58, "share_of_its_oxygens_on_Hf": 0.42}, "Y": {"effective_coordination_number": 4.71, "oxygen_bond_angstrom": 2.224, "share_of_its_oxygens_on_Si": 0.39, "share_of_its_oxygens_on_Hf": 0.56}}, "Si_O_Si_bridges": 40, "oxygens_on_one_Si": 16, "O_O_bonds": 0}, "structure_from_the_learned_potentials": {"cell_angstrom": [10.5, 10.5, 29.0], "elements": "O O O O O O O O O Si O O Si Si O Si Si Si O O O O O O O Si O O O O O Si O O O O O O O O O O Si Si Si O Si O O O Si O O O Si Si O O Si Si Si O Si O Si Si O O Si O Si Si O Hf O O Hf Hf Hf O O Hf Hf O O O O Hf O O O O Hf Hf Hf Hf Hf O O O O Hf Hf O O O Hf O Hf O O O Hf Hf O O Hf O O Hf O Hf O O O Hf Hf O O O O O O Hf O O O O O O O O O O Y Gd Gd O Y O Y Gd O O Y O O O O O O Gd O O", "tags": "01101110110101000101001000100111001000011100110111111101000100000100111121112212122111121122111111222112222212221121222222121221111122122212111111111111111111111111", "positions_angstrom": [[2.528, 2.356, 7.642], [2.478, 7.28, 10.822], [1.695, 9.27, 14.196], [9.384, 2.866, 5.369], [2.565, 2.304, 12.138], [2.378, 6.161, 13.246], [6.118, 0.207, 14.684], [5.701, 1.542, 8.027], [4.64, 2.08, 10.445], [2.416, 8.319, 9.572], [9.777, 0.232, 5.638], [9.279, 5.307, 9.704], [1.121, 2.605, 8.416], [2.108, 1.465, 16.538], [4.651, 5.591, 5.099], [5.046, 5.304, 8.253], [5.757, 1.38, 6.414], [9.996, 9.364, 9.639], [10.267, 6.33, 7.454], [0.94, 1.0, 15.496], [6.161, 8.542, 7.756], [0.676, 4.146, 8.259], [4.808, 8.969, 12.511], [8.3, 8.687, 6.087], [2.06, 7.514, 8.24], [2.782, 2.344, 6.023], [6.906, 0.052, 12.088], [6.246, 7.569, 5.313], [6.214, 5.723, 7.221], [1.158, 9.335, 9.737], [4.804, 1.418, 12.992], [1.375, 3.128, 11.378], [2.756, 3.814, 5.335], [6.211, 10.37, 5.94], [7.279, 2.316, 10.014], [10.495, 1.789, 7.574], [9.468, 9.701, 8.093], [2.093, 6.323, 5.93], [4.251, 1.66, 5.801], [3.905, 8.966, 9.351], [2.017, 4.601, 11.072], [6.341, 8.526, 10.41], [6.706, 8.83, 6.259], [8.045, 3.649, 5.955], [1.871, 6.097, 11.721], [9.501, 10.48, 10.638], [3.29, 5.213, 5.918], [3.39, 5.181, 15.721], [9.611, 9.883, 14.368], [4.917, 6.62, 9.191], [6.407, 1.047, 13.311], [5.536, 4.032, 9.069], [8.333, 5.92, 12.02], [9.417, 7.888, 10.163], [1.117, 7.121, 6.968], [0.545, 9.957, 15.106], [1.428, 1.684, 5.374], [7.371, 4.934, 5.127], [9.78, 4.975, 8.22], [4.183, 2.538, 11.924], [6.162, 5.963, 5.616], [6.855, 2.518, 5.978], [9.676, 9.382, 6.522], [8.59, 4.231, 7.395], [10.389, 1.69, 5.942], [5.354, 8.195, 9.149], [3.717, 4.89, 7.448], [0.492, 8.458, 6.277], [6.309, 8.985, 11.978], [1.094, 2.293, 9.996], [5.833, 2.47, 9.374], [9.343, 6.434, 10.875], [3.52, 9.175, 23.901], [3.41, 4.634, 17.631], [0.078, 2.794, 19.366], [0.535, 9.064, 16.489], [1.771, 2.774, 23.471], [1.771, 8.023, 23.468], [8.597, 8.208, 14.502], [7.022, 6.734, 23.837], [5.434, 4.407, 18.401], [3.52, 5.359, 22.37], [5.271, 8.022, 23.469], [1.681, 8.326, 19.134], [1.746, 0.72, 17.988], [5.937, 3.285, 15.775], [6.952, 5.511, 20.336], [0.024, 0.11, 22.37], [9.37, 8.242, 19.009], [3.193, 3.136, 19.341], [0.018, 3.925, 23.894], [5.27, 9.49, 22.081], [1.852, 1.764, 19.819], [5.374, 3.081, 19.89], [5.251, 6.558, 19.655], [0.381, 9.61, 18.485], [7.461, 4.355, 16.656], [6.888, 7.406, 18.671], [0.022, 6.735, 23.837], [3.522, 1.485, 23.843], [1.771, 4.238, 22.079], [7.756, 9.22, 18.17], [5.117, 10.162, 19.579], [8.773, 9.493, 22.077], [1.773, 1.512, 21.889], [8.774, 6.764, 21.883], [8.771, 2.772, 23.464], [0.022, 9.177, 23.895], [8.812, 1.749, 19.514], [7.018, 3.923, 23.89], [5.268, 1.51, 21.883], [7.022, 1.483, 23.834], [8.626, 6.43, 19.628], [1.778, 6.527, 19.744], [5.271, 6.761, 21.886], [1.585, 5.451, 18.018], [5.269, 2.773, 23.464], [8.77, 4.242, 22.076], [8.776, 1.514, 21.881], [0.02, 5.358, 22.369], [1.773, 6.76, 21.886], [7.021, 0.107, 22.368], [0.138, 0.318, 20.179], [3.521, 3.926, 23.897], [6.54, 5.901, 15.585], [7.02, 5.359, 22.369], [3.521, 0.108, 22.374], [10.488, 5.739, 20.226], [9.061, 0.23, 18.071], [4.502, 8.34, 19.789], [3.517, 5.564, 20.265], [5.788, 9.73, 17.654], [1.774, 9.487, 22.077], [8.772, 8.025, 23.465], [7.098, 10.286, 20.04], [3.521, 6.734, 23.841], [0.021, 1.484, 23.841], [5.268, 4.24, 22.074], [3.375, 0.392, 20.296], [7.021, 9.175, 23.894], [5.256, 1.551, 18.669], [4.159, 6.544, 17.895], [7.734, 8.504, 16.27], [3.921, 8.17, 15.282], [5.528, 7.63, 16.529], [10.406, 3.943, 17.467], [2.003, 7.143, 15.095], [10.033, 6.838, 14.563], [9.556, 4.934, 13.462], [0.234, 6.262, 11.783], [5.637, 1.282, 16.526], [8.668, 1.709, 11.413], [1.975, 3.049, 16.838], [7.287, 8.204, 13.04], [5.007, 4.76, 14.376], [3.541, 0.992, 15.953], [9.078, 4.192, 15.538], [7.226, 2.722, 20.202], [8.767, 5.412, 17.963], [4.664, 3.955, 12.463], [10.463, 3.204, 12.195], [3.802, 9.966, 14.036], [8.334, 2.791, 17.769], [7.465, 2.232, 13.252]]}, "structure_after_r2SCAN": {"cell_angstrom": [10.5, 10.5, 29.0], "elements": "O O O O O O O O O Si O O Si Si O Si Si Si O O O O O O O Si O O O O O Si O O O O O O O O O O Si Si Si O Si O O O Si O O O Si Si O O Si Si Si O Si O Si Si O O Si O Si Si O Hf O O Hf Hf Hf O O Hf Hf O O O O Hf O O O O Hf Hf Hf Hf Hf O O O O Hf Hf O O O Hf O Hf O O O Hf Hf O O Hf O O Hf O Hf O O O Hf Hf O O O O O O Hf O O O O O O O O O O Y Gd Gd O Y O Y Gd O O Y O O O O O O Gd O O", "tags": "01101110110101000101001000100111001000011100110111111101000100000100111121112212122111121122111111222112222212221121222222121221111122122212111111111111111111111111", "positions_angstrom": [[2.528, 2.356, 7.642], [2.473, 7.331, 10.768], [1.372, 9.424, 13.931], [9.384, 2.866, 5.369], [2.585, 2.348, 12.127], [2.473, 6.224, 13.141], [6.012, 0.314, 14.67], [5.701, 1.542, 8.027], [4.649, 2.081, 10.421], [2.426, 8.376, 9.525], [9.777, 0.232, 5.638], [9.296, 5.307, 9.716], [1.121, 2.605, 8.416], [1.71, 1.729, 16.226], [4.651, 5.591, 5.099], [5.046, 5.304, 8.253], [5.757, 1.38, 6.414], [10.032, 9.394, 9.614], [10.267, 6.33, 7.454], [0.582, 1.184, 15.166], [6.161, 8.542, 7.756], [0.676, 4.146, 8.259], [4.603, 9.182, 12.317], [8.3, 8.687, 6.087], [2.06, 7.514, 8.24], [2.782, 2.344, 6.023], [6.826, 0.102, 12.059], [6.246, 7.569, 5.313], [6.214, 5.723, 7.221], [1.193, 9.416, 9.693], [4.824, 1.592, 12.982], [1.384, 3.164, 11.357], [2.756, 3.814, 5.335], [6.211, 10.37, 5.94], [7.297, 2.334, 9.989], [10.495, 1.789, 7.574], [9.468, 9.701, 8.093], [2.093, 6.323, 5.93], [4.251, 1.66, 5.801], [3.909, 9.01, 9.289], [2.027, 4.626, 11.004], [6.306, 8.557, 10.388], [6.706, 8.83, 6.259], [8.045, 3.649, 5.955], [1.886, 6.129, 11.641], [9.519, 10.458, 10.656], [3.29, 5.213, 5.918], [3.03, 5.384, 15.512], [9.284, 9.916, 14.111], [4.906, 6.63, 9.183], [6.392, 1.109, 13.3], [5.54, 4.041, 9.075], [8.324, 6.096, 11.99], [9.501, 7.901, 10.087], [1.117, 7.121, 6.968], [0.217, 10.114, 14.831], [1.428, 1.684, 5.374], [7.371, 4.934, 5.127], [9.78, 4.975, 8.22], [4.203, 2.637, 11.866], [6.162, 5.963, 5.616], [6.855, 2.518, 5.978], [9.676, 9.382, 6.522], [8.59, 4.231, 7.395], [10.389, 1.69, 5.942], [5.34, 8.206, 9.123], [3.717, 4.89, 7.448], [0.492, 8.458, 6.277], [6.142, 9.084, 11.917], [1.091, 2.297, 10.0], [5.845, 2.478, 9.355], [9.375, 6.488, 10.832], [3.131, 9.523, 23.573], [3.069, 4.929, 17.395], [-0.33, 3.08, 19.118], [0.228, 9.29, 16.258], [1.382, 3.122, 23.143], [1.382, 8.371, 23.14], [8.369, 8.208, 14.389], [6.633, 7.082, 23.509], [5.079, 4.688, 18.119], [3.131, 5.707, 22.042], [4.882, 8.37, 23.141], [1.291, 8.639, 18.889], [1.355, 1.003, 17.694], [5.53, 3.619, 15.49], [6.561, 5.851, 20.031], [-0.365, 0.457, 22.042], [9.003, 8.585, 18.76], [2.789, 3.45, 19.049], [-0.371, 4.272, 23.566], [4.88, 9.837, 21.753], [1.458, 2.06, 19.5], [4.993, 3.386, 19.619], [4.877, 6.919, 19.345], [0.012, 9.91, 18.207], [7.017, 4.633, 16.412], [6.526, 7.803, 18.476], [-0.368, 7.083, 23.509], [3.133, 1.832, 23.515], [1.382, 4.586, 21.751], [7.424, 9.572, 17.895], [4.756, 10.494, 19.289], [8.384, 9.841, 21.749], [1.384, 1.86, 21.561], [8.385, 7.112, 21.555], [8.382, 3.12, 23.136], [-0.367, 9.524, 23.567], [8.394, 2.053, 19.237], [6.629, 4.271, 23.562], [4.878, 1.858, 21.555], [6.633, 1.831, 23.506], [8.224, 6.786, 19.331], [1.382, 6.838, 19.439], [4.882, 7.109, 21.557], [1.255, 5.822, 17.679], [4.88, 3.121, 23.136], [8.381, 4.589, 21.748], [8.387, 1.861, 21.553], [-0.369, 5.706, 22.041], [1.384, 7.108, 21.558], [6.632, 0.455, 22.04], [-0.216, 0.618, 19.894], [3.132, 4.274, 23.568], [6.216, 6.22, 15.36], [6.631, 5.706, 22.041], [3.132, 0.456, 22.046], [10.096, 6.052, 19.9], [8.724, 0.558, 17.787], [4.102, 8.684, 19.454], [3.132, 5.906, 19.937], [5.474, 10.06, 17.399], [1.385, 9.835, 21.749], [8.383, 8.373, 23.137], [6.737, 10.687, 19.771], [3.132, 7.081, 23.513], [-0.368, 1.832, 23.512], [4.879, 4.588, 21.746], [3.004, 0.731, 19.99], [6.632, 9.522, 23.566], [4.855, 1.866, 18.388], [3.876, 6.837, 17.562], [7.522, 8.694, 16.102], [3.627, 8.431, 15.009], [5.26, 8.012, 16.245], [9.997, 4.3, 17.25], [1.728, 7.304, 14.972], [9.887, 6.896, 14.486], [9.442, 4.951, 13.376], [0.254, 6.28, 11.757], [5.256, 1.613, 16.242], [8.7, 1.719, 11.4], [1.542, 3.313, 16.533], [6.969, 8.224, 13.033], [4.602, 5.224, 14.06], [3.167, 1.269, 15.681], [8.681, 4.426, 15.353], [6.827, 3.06, 19.947], [8.306, 5.746, 17.696], [4.632, 4.1, 12.298], [10.484, 3.263, 12.184], [3.452, 10.227, 13.735], [7.876, 3.082, 17.55], [7.514, 2.24, 13.259]]}, "run_times": ["melt and quench of 2 cells with the learned potential PET-MAD, 64 runs (164 atoms): 1,919 to 4,267 s each on 4 vCPUs (AMD EPYC, Intel Xeon).", "r²SCAN relaxation in VASP, 128 runs (164 atoms): 941 to 3,904 s each on 16 vCPUs (AMD EPYC, Intel Xeon).", "HSE06 single point in VASP, 4 runs (164 atoms): 1,253 to 2,311 s each on 16 vCPUs (AMD EPYC, Intel Xeon)."]}